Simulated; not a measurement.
{"formula": "AuGeS", "space_group": "Pmn2_1", "property": "Mössbauer parameters", "of": {"nucleus": "197Au"}, "method": {"name": "r²SCAN", "program": "dft", "known_error": "Those of linear gold(I) were 11 to 38% too small, and those of square-planar gold(III) up to 1.9 mm/s off, most of all where the measured one is near zero."}, "notes": ["Spin–orbit coupling is left out, which can move the gradients at and beside Au. In our tests it moved some heavy elements' by next to nothing, and Bi's in Bi₂Se₃ by over half."], "values": {"sites": {"Au": {"isomer_shift_mm_per_s": null, "quadrupole_splitting_mm_per_s": -0.93, "Vzz_1e21_V_per_m2": -8.66, "asymmetry": 0.25, "Vzz_axis": "at 19° to its shortest bond (to Ge)"}}}, "structure": {"cell": {"a": 3.937, "b": 5.08, "c": 6.068}, "sites": [["Au", "2a", 0, 0.236, 0], ["Ge", "2a", 0, 0.0608, 0.3904], ["S", "2a", 0, 0.4282, 0.6104]], "relaxed_in": "r²SCAN", "starting_structure": "a calculated one from the Alexandria database"}, "ground_state": {"method": "r²SCAN", "program": "dft", "energy_above_hull_meV_per_atom": 69, "magnetic_order": "none"}, "notes_on_the_results": {"notes": ["The parameters are for atoms at rest. Velocities are for the γ ray of 77.3 keV. The splitting has the sign of eQVzz, for the ground level's tabulated quadrupole moment Q of +547 mb (Stone, IAEA, INDC(NDS)-0833, 2021).", "At Au the isomer shift comes out as +2.11 mm/s.", "By Löwdin's projections in the DFT code, Au's d orbitals hold 9.48 electrons, and dxy + dx²−y² − (dxz + dyz)/2 − dz² is +0.04, with z along the axis of Vzz. These counts move charge from anions to cations, so they compare only between sites with like neighbours, and to about 0.03 electron. A positive imbalance makes Vzz more positive, but uneven p orbitals, which aren't counted, often outweigh it.", "The isomer shift is against a source in Pt, from the density at the nucleus by a straight line that is fitted to the measured shifts of 12 sites. It misses those by nearly a fifth of their range, so the shift isn't given as a value."]}, "run_times": {"this_property": ["r²SCAN single point with electric field gradients (6 atoms, 3,240 k-points): 80 s on 4 vCPUs (Intel Xeon).", "r²SCAN single point with electric field gradients on a coarser k-mesh as a check (6 atoms, 1,512 k-points): 47 s on 4 vCPUs (Intel Xeon).", "r²SCAN single point (6 atoms, 756 k-points): 39 s on 4 vCPUs (AMD EPYC).", "Together these used 11 vCPU-minutes."]}}